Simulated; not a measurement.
{"guest": "C", "face": "Al₃Ti(110)", "about": "C in place of Al, from the face inwards. That bears on whether it gathers at the face of a growing film of Al3Ti, or is buried in it. The face was cut from the crystal with a = 3.83, c = 8.61 Å, with Al outermost.", "method": "Plane-wave PAW DFT in VASP 6.6.1, with its usual datasets at 450 eV. rev-vdW-DF2 made the structures, from the proposals of the learned potential PET-MAD. RPBE, BEEF-vdW and r²SCAN+rVV10 are single points on those, with all lengths scaled to each one's own lattice. The face is an ideal one, in a small cell with no other defect, and energies are electronic unless they say otherwise. The slab is Al42Ti12, 10.8 Å thick with its lowest 18 atoms held, in a cell of 0.70 nm² by 24.3 Å. Its k-mesh is 3×3 for structures and 4×4 shifted for energies, which are extrapolated from a Gaussian smearing of 0.2 eV, and have a dipole correction. The slab's runs have no spin, and each state was tested for a magnet from one start in rev-vdW-DF2. Against rev-vdW-DF2's, lengths are +1.0% in RPBE, +0.1% in BEEF-vdW, -0.4% in r²SCAN+rVV10. The guest is counted from CH4 less 2 H2, in the gas, and the atom that it replaces from solid Al, which needn't be in equilibrium with this compound.", "search": "One Al atom was replaced in each of 4 of its planes, which belong to 2 unlike sublattices. Energies are compared within each. At each site, PET-MAD relaxed 32 starts up to 1.5 Å off the site, and DFT the lowest one or two that stayed within 2.4 Å of it and left the other atoms on theirs. Any structure in which whole planes of the film had slid was set aside, even if lower, since these values are for the unfaulted film. The guest may be lower between the atoms, on top of the face, or where a neighbour has filled the site, none of which is sought here, and nor is any barrier.", "known_errors": ["Our check against measurements, mostly quoted ones, had only lone atoms in pure metals, with no halogen and only two on a lattice site. It added the interstitials' zero-point energies. For the deepest H's energy against the enthalpy of solution in the bulk, in 14 cases (H), rev-vdW-DF2 was off by a mean 0.11 eV (24% of their mean size), and by 21% in the changes between them, which met our mark. The first figure is 42% in RPBE, 52% in BEEF-vdW and 23% in r²SCAN+rVV10. For the face's state against the deepest, beside the enthalpy of segregation, in 15 cases (C, S, Si and H), rev-vdW-DF2 was off by a mean 0.29 eV (23% of their mean size), and by 56% in the changes between them, which missed our mark. The first figure is 25% in RPBE, 25% in BEEF-vdW and 30% in r²SCAN+rVV10. Those on a lattice site were off by 0.70 eV (50%) and 0.75 eV (79%), against measurements that we had marked beforehand as weak.", "In random samples, the differences between a case's states and tops moved by a mean 0.01 eV (1% of their mean size) and at most 0.10 eV, in 174 cases, with two more k-points each way in rev-vdW-DF2. Lone atoms' formation energies then moved by a mean 0.01 eV (1% of their mean size) and at most 0.14 eV, in 171 cases. The Bader charges' grid wasn't tested.", "Our DFT code, a second code with its own datasets, differed on the energies between states and tops by a mean 0.02 eV (1% of their mean size) and at most 0.14 eV, in 122 cases, and in r²SCAN+rVV10 by a mean 0.02 eV (1% of their mean size) and at most 0.15 eV, in 122 cases. It didn't repeat the formation energies.", "On lattice sites, a larger slab moved those differences in rev-vdW-DF2 by a mean 0.11 eV (13% of their mean size) and at most 0.53 eV, in 18 cases, and the formation energies by a mean 0.09 eV (5% of their mean size) and at most 0.59 eV, in 20 cases.", "Between the atoms, a larger slab moved those differences in rev-vdW-DF2 by a mean 0.08 eV (4% of their mean size) and at most 0.37 eV, in 9 cases, and the formation energies by a mean 0.05 eV (4% of their mean size) and at most 0.20 eV, in 9 cases.", "With three times the starts, on the same potential, 1 of 119 states and 1 of 15 tops were new or over 0.05 eV lower."], "sites": [{"site_under_the_outermost_atoms_Å": 0.0, "sublattice": "A", "the_guest_lies": "beside or over the vacancy, rather than in it", "formation_energy_eV": {"rev-vdW-DF2": 2.96, "RPBE": 3.36, "BEEF-vdW": 3.09, "r²SCAN+rVV10": 3.25, "range": "0.40 eV, 13% of their mean size", "signs": "agree"}, "energy_over_that_at_5.4_Å_eV": {"rev-vdW-DF2": -0.41, "RPBE": -0.4, "BEEF-vdW": -0.6, "r²SCAN+rVV10": -0.5, "range": "0.20 eV, 42% of their mean size", "signs": "agree"}, "in_rev-vdW-DF2": {"move_off_the_site_Å": 1.34, "height_over_the_clean_face's_outermost_atoms_Å": -0.87, "nearest_neighbours_Å": {"Al": [2.0, 2.05, 2.15], "Ti": [2.04]}, "bader_charge_e": -2.52, "largest_move_of_a_film_atom_Å": 0.18, "it_and_its_neighbours_Å": "C 0.00 0.00 -0.87; Al 1.64 0.73 0.02; Ti -0.61 1.91 -1.29; Al -0.89 -0.61 -2.62; Al 1.29 -1.70 -1.09"}}, {"site_under_the_outermost_atoms_Å": 1.1, "sublattice": "B", "the_guest_lies": "beside or over the vacancy, rather than in it", "formation_energy_eV": {"rev-vdW-DF2": 3.23, "RPBE": 3.7, "BEEF-vdW": 3.5, "r²SCAN+rVV10": 3.64, "range": "0.47 eV, 13% of their mean size", "signs": "agree"}, "energy_over_that_at_4.0_Å_eV": {"rev-vdW-DF2": 0.1, "RPBE": 0.19, "BEEF-vdW": 0.09, "r²SCAN+rVV10": 0.16, "range": "0.10 eV, 74% of their mean size", "signs": "agree"}, "in_rev-vdW-DF2": {"move_off_the_site_Å": 2.0, "height_over_the_clean_face's_outermost_atoms_Å": -2.55, "nearest_neighbours_Å": {"Ti": [2.01, 2.03], "Al": [2.03, 2.11, 2.11]}, "bader_charge_e": -2.41, "largest_move_of_a_film_atom_Å": 0.22, "it_and_its_neighbours_Å": "C 0.00 0.00 -2.55; Ti -1.26 -0.67 -1.13; Ti 1.19 0.63 -4.07; Al -1.27 -0.67 -3.99; Al -0.96 1.88 -2.56; Al 1.01 -1.84 -2.56"}}, {"site_under_the_outermost_atoms_Å": 4.0, "sublattice": "B", "the_guest_lies": "beside or over the vacancy, rather than in it", "formation_energy_eV": {"rev-vdW-DF2": 3.13, "RPBE": 3.51, "BEEF-vdW": 3.41, "r²SCAN+rVV10": 3.49, "range": "0.38 eV, 11% of their mean size", "signs": "agree"}, "in_rev-vdW-DF2": {"move_off_the_site_Å": 1.91, "height_over_the_clean_face's_outermost_atoms_Å": -2.57, "nearest_neighbours_Å": {"Ti": [2.01, 2.02], "Al": [2.09, 2.09, 2.09]}, "bader_charge_e": -2.35, "largest_move_of_a_film_atom_Å": 0.18, "it_and_its_neighbours_Å": "C 0.00 0.00 -2.57; Ti 1.23 0.65 -4.02; Ti -1.22 -0.64 -1.08; Al 1.18 0.62 -0.96; Al 0.91 -1.88 -2.68; Al -1.05 1.81 -2.68"}}, {"site_under_the_outermost_atoms_Å": 5.4, "sublattice": "A", "the_guest_lies": "beside or over the vacancy, rather than in it", "formation_energy_eV": {"rev-vdW-DF2": 3.37, "RPBE": 3.75, "BEEF-vdW": 3.69, "r²SCAN+rVV10": 3.75, "range": "0.38 eV, 10% of their mean size", "signs": "agree"}, "in_rev-vdW-DF2": {"move_off_the_site_Å": 2.34, "height_over_the_clean_face's_outermost_atoms_Å": -5.32, "nearest_neighbours_Å": {"Al": [1.97, 1.98, 2.07], "Ti": [2.0, 2.01]}, "bader_charge_e": -2.51, "largest_move_of_a_film_atom_Å": 0.19, "it_and_its_neighbours_Å": "C 0.00 0.00 -5.32; Al -1.06 -0.90 -3.92; Al 1.33 0.36 -6.74; Ti 1.33 0.53 -3.92; Ti -1.21 -0.82 -6.70; Al -0.98 1.82 -5.33"}}], "run_times": ["rev-vdW-DF2 single points on a crystal at several volumes in VASP, 2 runs (1 to 4 atoms): 364 to 546 s each on 16 vCPUs (AMD EPYC).", "RPBE single points on a crystal at several volumes in VASP, 2 runs (1 to 4 atoms): 19 to 60 s each on 16 vCPUs (AMD EPYC).", "BEEF-vdW single points on a crystal at several volumes in VASP, 2 runs (1 to 4 atoms): 347 to 553 s each on 16 vCPUs (AMD EPYC).", "r²SCAN+rVV10 single points on a crystal at several volumes in VASP, 2 runs (1 to 4 atoms): 100 to 242 s each on 16 vCPUs (AMD EPYC).", "a search with the learned potential PET-MAD, 5 runs (54 atoms): 29 to 82 s each on 16 vCPUs (AMD EPYC, Intel Xeon).", "rev-vdW-DF2 relaxation of a slab in VASP, with the learned potential PET-MAD choosing the steps, 8 runs (54 atoms): 528 to 1,514 s each on 16 vCPUs (AMD EPYC, Intel Xeon).", "rev-vdW-DF2 single point on a slab in VASP, with Bader's charges by critic2, 5 runs (54 atoms): 430 to 1,061 s each on 16 vCPUs (AMD EPYC, Intel Xeon).", "RPBE, BEEF-vdW and r²SCAN+rVV10 single points on a slab in VASP, 5 runs (54 atoms): 1,916 to 2,722 s each on 16 vCPUs (AMD EPYC, Intel Xeon).", "rev-vdW-DF2 test for spin in VASP, 5 runs (54 atoms): 953 to 1,325 s each on 16 vCPUs (AMD EPYC, Intel Xeon).", "rev-vdW-DF2 relaxation of a molecule, and its single points in four functionals, in VASP, 2 runs (2 to 5 atoms): 132 to 153 s each on 16 vCPUs (AMD EPYC)."]}